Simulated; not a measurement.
{"formula": "As2SeS2", "space_group": "P2_1/c", "property": "point defect", "of": {"defect": "F on S's site", "site": ["S", "4e", 0.3688, 0.6313, 0.3831]}, "method": {"name": "r²SCAN+rVV10 supercell at one k-point, searched from several starting structures in PBEsol, corrected for its size, and set against HSE06's band edges", "program": "VASP 6.6.1, with our DFT code for the band edges and the permittivity, and pydefect 0.10.1 for the correction"}, "notes": ["Charges from +1 to −1 were calculated, in a supercell of 60 atoms whose images lie 9.5 Å apart. There, at one mean-value k-point, away from Γ, VASP relaxed twelve defect structures with PBEsol, and then, with r²SCAN+rVV10, the best at each charge that the defect held. A relaxation stops, often at its first step in the second functional, once it is predicted to gain under 4 meV more in the first or 8 meV in the second, and that gain is counted. One that runs out of steps may have up to 50 meV left. The size correction (after Kumagai and Oba) uses a static permittivity of 7.8 to 15.4 by axis. Of two sites it is on the one that is lowest at a charge of +1, by 0.30 eV in PBEsol. Its other charges were started only there, and on another site its levels may differ.", "Only the nearest neighbours are listed, so longer bonds may be left out.", "The remaining notes are on the crystal's structure and ground state.", "The gap in r²SCAN+rVV10 is typically 20 to 30% too narrow, by our tests."], "caution": "The crystal's structure or ground state is in some doubt; see the notes after the results.", "structure": {"cell": {"a": 4.483, "b": 9.459, "c": 11.922, "beta": 107.48}, "sites": [["As", "4e", 0.053, 0.1288, 0.2786], ["As", "4e", 0.288, 0.673, 0.9832], ["Se", "4e", 0.1803, 0.0825, 0.6633], ["S", "4e", 0.0603, 0.7044, 0.5987], ["S", "4e", 0.3688, 0.6313, 0.3831]], "relaxed_in": "r²SCAN+rVV10", "starting_structure": "a calculated one from the Materials Project"}, "values": {"host_band_gap_eV": 1.79, "stable_charges": [1, -1], "further_charges_may_be_stable": true, "transition_levels": [{"charges": "+1/-1", "above_valence_band_eV": 1.19, "below_conduction_band_eV": 0.61}], "formation_energy_with_fermi_level_at_valence_band_top_eV": {"+1": -0.09, "0": 1.11, "-1": 2.29}, "formation_energy_with_fermi_level_in_mid_gap_eV": 0.81, "growth_for_these_energies": {"favours_the_defect": "most", "chemical_potentials_from_elements_at_0_K_eV": {"F": -3.02, "S": -0.21}, "in_equilibrium_with": ["the phases into which the crystal would decompose, in its place", "solid As₂S₃ from the Materials Project", "solid AsF₃ from the Materials Project", "solid As₄S₄ from the Materials Project"]}, "capture_of_a_carrier": {"charge_before": -1, "captures": "hole", "zero_phonon_line_eV": 1.18, "relaxation_energy_eV": 0.44, "mean_phonon_energy_meV": 15, "huang_rhys_factor": 29.2, "classical_barrier_to_nonradiative_capture_eV": 0.31, "emission_peak_if_radiative_eV": 0.74, "emission_width_at_300_K_eV": 0.36}}, "ground_state": {"method": "r²SCAN+rVV10", "program": "our DFT code", "energy_above_hull_meV_per_atom": 20, "magnetic_order": "none"}, "notes_on_the_results": {"notes": ["Aligned by the mean electrostatic potential, HSE06's valence-band top lies 0.31 eV below r²SCAN+rVV10's, and its conduction-band bottom 0.25 eV above r²SCAN+rVV10's, whose gap is 1.23 eV with the supercell's settings. Unless it is said below, a deep level stays put while those edges move, so its depth changes by that edge's shift.", "The level (+1/−1) takes more than one electron at once, but there the charge 0 lies 0.01 eV higher, so near that a negative U isn't shown.", "At a charge of +1, it has 1 As at 1.79 Å, where S had 2 As at 2.26 to 2.29 Å (of which 1 As is now 2.98 Å away), and lies 0.5 Å off the site. At a charge of −1, it has 1 As at 1.81 Å, where S had 2 As at 2.26 to 2.29 Å (of which 1 As is now 3.07 Å away), and lies 0.7 Å off the site.", "These energies put the crystal 12 meV per atom above its competing phases of other formulas, which is within the functional's error, so it is taken as level with them, which narrows the chemical potentials' range or fixes them.", "At a charge of −1 the defect can capture a hole from the valence-band top, which frees 1.18 eV. The atoms then move, by 5.6 amu^½ Å in mass-weighted distance, and give 0.44 eV to phonons, so the emission peaks at 0.74 eV. Of that relaxation, 0.03 eV is the correction for the cell's size, mostly for the ions' polarisation beyond it. The motion and its forces are only those within the cell. By the forces that set off that motion, the phonons' mean energy is 15 meV, and so the Huang–Rhys factor is 29. That makes the band 0.19 eV wide at half its height in the cold, and 0.36 eV at 300 K. The two states' parabolas cross 0.31 eV up, which is the classical barrier to capture without light. Any error in HSE06's gap passes into these energies. This capture is at the level (0/−1), 1.18 eV above the valence-band top and 0.61 eV below the conduction-band bottom. That isn't among the levels above, since the state at a charge of 0 misses being stable by 0.01 eV where it comes nearest. In that state, with one unpaired electron and 65% of the atoms' spin on one As and one Se, it has 1 As at 1.80 Å, where S had 2 As at 2.26 to 2.29 Å (of which 1 As is now 2.96 Å away), and lies 0.7 Å off the site. Stiff modes rule the phonons' mean energy, so the Huang–Rhys factor is a lower bound. In our tests in GaN, this method's emission peaks were 0.15 to 0.9 eV too low.", "F₂ is taken as no richer than at 1000 K and 1 bar, and all else is at 0 K. With the Fermi level less than 0.09 eV above the valence-band top its energy is below zero, so it would form until it had pushed the Fermi level back.", "The remaining notes are on the crystal's structure and ground state.", "The crystal's relaxation moved far from the starting structure.", "The crystal lies 20 meV per atom above another structure of this formula, one from our own calculations in space group P2_1/c too but with its atoms arranged differently."], "on_the_method": {"known_error": "Twenty donors' levels were 0.15 eV from measured ones on average, but the seven deeper than 0.1 eV were 0.4 off and the worst 1.4; formation energies were 0.5 eV off for Schottky and Frenkel pairs, nearly all in halides, and a like calculation of neutral oxygen vacancies was 0.8 eV off."}}, "run_times": {"this_property": ["Our DFT code, r²SCAN single point (20 atoms, 20 k-points): 13 s on 4 vCPUs (AMD EPYC).", "Our DFT code, r²SCAN single point (20 atoms, 84 k-points): 14 s on 16 vCPUs (AMD EPYC).", "Our DFT code, r²SCAN single point with band energies, 2 runs (20 atoms, 20 k-points): 9 s (bands at 19 k-points) and 15 s (bands at 63 k-points) on 16 vCPUs (AMD EPYC).", "Our DFT code, HSE06 single point with band energies (20 atoms, 45 k-points, bands at 2 k-points): 3.9 min on 32 vCPUs (AMD EPYC).", "Our DFT code, r²SCAN single point with band energies (20 atoms, 48 k-points, bands at 4 k-points): 9 s on 16 vCPUs (AMD EPYC).", "Our DFT code, r²SCAN DFPT Γ-point phonons, permittivity and Born charges with their ground state (20 atoms, 48 k-points, further k-points of its own for the field's response): 2.5 min on 16 vCPUs (AMD EPYC).", "pydefect, finite-size charge corrections, 12 runs: 2 to 4 s each on 4 vCPUs (AMD EPYC), summing to 34 s.", "Its runs, timed or not, include those on the perfect crystal, and any on an element, but not those behind its hull of competing phases."]}}